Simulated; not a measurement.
{"formula": "CaNi2O3(O2)", "space_group": "Pmmn", "property": "effective masses", "method": {"name": "r²SCAN+U without spin–orbit coupling or phonons, as the bare bands' conductivity masses, averaged over each edge's carriers at 300 K", "program": "The DFT code and BoltzTraP2 26.3.1", "known_error": "We have no test on magnets, whose masses depend strongly on the functional and the U."}, "notes": ["A carrier's mass is the harmonic mean over directions.", "The distance to the next band is the least at one k-point, among the states within 0.1 eV of the edge.", "The masses are averaged over magnetic domains.", "The moments are held in their order, which a real crystal may have lost at 300 K. Another order, even of nearly the same energy, can halve or double a heavy mass.", "These masses can depend strongly on the U, and with the same U two codes differed by a quarter in one of our tests. Real carriers in such a crystal may hop as small polarons, which are left out.", "The remaining notes are on the crystal's structure and ground state.", "In our tests on oxides, the gap in r²SCAN with a U missed measured ones by 0.5 eV on average, and was about as often too wide as too narrow.", "r²SCAN+U can choose the wrong magnetic order, or give one to a crystal that really has none."], "caution": "Some of these results are doubtful; see the notes after them.", "values": {"electron_mass_mₑ": 1.2, "electron_masses_by_direction_mₑ": {"along a": 0.54, "along b": 2.9, "along c": 4.3}, "electron_density_of_states_mass_mₑ": 1.7, "effective_density_of_conduction_states_at_300_K_per_cm3": 5.6e+19, "distance_to_the_next_conduction_band_of_its_spin_eV": 0.07, "hole_mass_mₑ": 1.8, "hole_masses_by_direction_mₑ": {"along a": 0.66, "along c": 17, "along b": 20}, "hole_density_of_states_mass_mₑ": 4.2, "effective_density_of_valence_states_at_300_K_per_cm3": 2.1e+20, "distance_to_the_next_valence_band_of_its_spin_eV": 0.0}, "structure": {"origin_choice": 2, "cell": {"a": 3.633, "b": 10.41, "c": 5.435}, "sites": [["Ca", "2a", 0.25, 0.25, 0.058], ["Ni", "4e", 0.25, 0.6002, 0.5136], ["O", "2b", 0.25, 0.75, 0.6814], ["O", "4e", 0.25, 0.068, 0.3955], ["O", "4e", 0.25, 0.6792, 0.1884]], "relaxed_in": "r²SCAN+U (U = 2.4 eV on Ni)", "starting_structure": "a calculated one from the Alexandria database"}, "ground_state": {"method": "r²SCAN+U", "program": "dft", "energy_above_hull_meV_per_atom": 124, "magnetic_order": "antiferromagnetic"}, "notes_on_the_results": {"notes": ["The gap of these bands, 0.39 eV, is well under HSE06's, 1.84, but HSE06 can overstate the gaps of such compounds, so either may be the nearer.", "The real crystal may be a metal, without these band edges.", "The magnetic cell is twice as large as the crystal's primitive cell. That folds the bands, so the next band can be the same one, brought from another wavevector."]}, "run_times": {"this_property": ["r²SCAN+U single point with band energies, 6 runs (32 atoms, 240 k-points, spin-polarised): from 2.4 min (bands at 42 k-points) to 5.0 min (bands at 320 k-points) on 16 vCPUs, summing to 22 min.", "BoltzTraP2, band interpolation and Boltzmann transport (32 atoms, 14 bands, 589 irreducible k-points): 20 s on 4 vCPUs (Intel Xeon).", "Together these used 5.8 vCPU-hours."]}}